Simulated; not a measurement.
{"film": "amorphous In₂O₃", "defect": "two added H, from a split H₂", "method": "Plane-wave PAW DFT in VASP 6.6.1, with the potentials In_d, Ga_d_GW, Zn, O and H, at 450 eV, in a periodic amorphous cell of about 72 metal atoms, made self-consistent at the one k-point (¼, ¼, ¼). Each run begins with a rough one in PBEsol, which in a charged cell gives a BRMIX warning, as it starts from neutral atoms. Every run is a single point at a structure that r²SCAN relaxed in our DFT code, in a cell that a learned potential had quenched. A defect's structure is a minimum from a search about one site. It needn't be the lowest there, nor its charge the stable one. The cell has one defect for about 100 O, and a uniform background cancels any charge. Its O are matched to the perfect film's by the least movement, which also names any vacant site, and a distance from the defect is from the nearest of that site and its H. r²SCAN and LAK are meta-GGAs, and HSE06 is a screened hybrid. A shift is a core electron's binding energy, as XPS sees it, less its element's mean in the perfect cell. An initial-state shift has no hole, and is that of the depth of r²SCAN's 1s level, for the metals too. A shift with the hole comes from the cost in total energy of taking an electron from one atom's O 1s, In 3d, Ga 2p or Zn 2p shell and out of the cell, while the valence electrons relax, without spin, and the atoms and the other core electrons are held. That cost less the 1s level's depth is set against its mean over eight O, or two atoms of that metal, drawn at random from the perfect cell, and the difference is added to the initial-state shift. A defect's cell is aligned with the perfect one on the levels of the half of the atoms that lie furthest from the defect. The atoms described are any hydroxyl's O, the nearest metal to any H on metal and, where electrons are trapped, the nearby metal or pair of metals whose spheres gain most s electrons in r²SCAN. Beside an H, those must also match the metals that hold the electrons in our DFT code. If that leaves no O or no metal, the most changed one is added, which is that within 4 Å whose 1s level the defect moves most, up or down. In, Ga and Zn count as bonded to O within 2.65, 2.35 and 2.5 Å, and to H within 2.45, 2.2 and 2.25, and H to O within 1.3.", "film's_making": "The film is modelled by 7 cubic, periodic and stoichiometric cells of 180 atoms, with no surface and no hydrogen of their own. A learned potential cooled each from a melt, at 30 K/ps from 1,900 to 700 K, at no pressure. Most compositions were cooled more slowly, but those like this one then tend to crystallise. 5 more of this film's cells were dropped for beginning to crystallise. r²SCAN relaxed the cells to zero pressure, though a cube keeps a shear stress of about 1 GPa, and aged them: it put a vacancy (neutral, and +2) or a proton at each O, or a hydride beside each metal atom, relaxed, undid that and relaxed again, and kept any form that was over 0.04 eV lower with no O–O or metal–metal bond. A wider search can still find lower ones. A sputtered or ALD film isn't made so, and its structure may differ.", "known_errors": "An initial-state shift can have the wrong sign beside a defect: in our first 450 or so defects, r²SCAN's hole added 0.4 to 1.0 eV at a hydroxyl, and took 0.3 to 1.0 eV from a metal with trapped electrons, 0.2 ± 0.1 from a hydride's metal and 0.1 ± 0.2 from an O beside a vacancy. Beside a charged defect that was alone, with no free carriers, the shifts would be roughly 0.2 eV higher for each positive charge and lower for each negative one, which can be 100% of them, and that isn't added. The few drawn atoms leave the zero of the shifts with a hole unsure by about 0.04 eV, or 8% of a shift of 0.5 eV. In five defects' cells, a cutoff of 600 eV or four k-points moved r²SCAN's shifts by at most 0.01 eV, or 2% of their mean size. Between gases, such shifts were within about 5% of those of PySCF with all electrons, though each metal had only two or three gases. No larger cell was tried, and no second code has repeated a film.", "lab_check": "Against hydroxyls' measured O 1s shifts in eight crystalline hydroxides and oxyhydroxides, r²SCAN's were 14% (0.16 eV) off on average, mostly too small, which passes our bar of 25%. LAK's and HSE06's were 12% off. In amorphous InGaZnO₄, ZnGa₂O₄ and ZnAl₂O₄, seven separations of O 1s from a metal's line, less the same in that metal's own oxide, were 92% (0.23 eV) off in r²SCAN, which misses that bar, though the sources themselves scatter by 0.1 to 0.3 eV. The shifts of metal–metal bonds in GaSe and InSe had the right sign and were 33% too small, but are too few for a test. No shift at a vacancy or a hydride was checked.", "series": "XPS shifts: split H₂ molecules in amorphous In₂O₃", "cell": {"name": "cell 3, site 151", "atoms_with_no_defect": "In72 O108", "side_Å": 13.46, "film's_density_g/cm³": 6.77}, "charge": "0", "hydrogen_is": "one H on metal and a hydroxyl", "atoms_within_4_Å_of_the_defect_or_described_below,_by_their_numbers_in_this_cell,_xyz_in_Å": "H 180: 0.00 0.00 0.00; H 181: -1.32 -0.87 -0.29; O 137: 0.55 0.66 0.48; In 47: -3.05 -0.43 0.31; In 46: -1.31 -2.92 0.26; O 88: -3.25 -2.41 -0.52; O 128: 0.54 -2.27 1.01; O 106: 0.20 1.50 -2.08; In 30: 1.77 -0.52 1.81; In 6: -0.80 2.35 0.75; O 138: -2.59 -1.47 2.15; O 83: 0.88 -1.98 -1.88; O 175: -1.71 -0.75 -3.19; O 151: -2.67 1.66 0.47; In 69: 0.53 -0.30 -3.02; In 49: 1.94 2.16 -1.16; In 15: -2.81 -2.52 -2.64; O 99: -1.26 -3.76 -1.77; O 93: -4.24 0.22 -1.44; O 114: 0.87 3.38 0.11; O 117: 0.49 0.12 3.48; O 126: 3.21 -1.53 0.62; In 19: 2.02 -2.98 -0.44; O 78: 2.78 1.31 2.28; O 155: 3.65 0.97 -1.15", "about_this_form": ["The film doesn't go back once this defect is undone, so its changes include a lasting rearrangement."], "atoms": [{"line": "O 1s of atom 137", "is": "a hydroxyl's O", "neighbours_(and_how_many_O_each_metal_has)": "In at 2.16 Å (6 O), In at 2.19 Å (5 O), In at 2.63 Å (6 O); H at 0.978 Å", "from_the_defect_Å": 0.98, "in_the_perfect_film": "In at 2.10 Å (5 O), In at 2.13 Å (6 O), In at 2.16 Å (5 O)", "moved_from_there_Å": 0.25, "initial-state_shift_in_r²SCAN_eV": 0.67, "of_which_the_change_from_the_perfect_film_eV": 0.81, "shift_with_the_hole_eV": {"r²SCAN": 1.35, "LAK": 1.48, "HSE06": 1.35}}, {"line": "In 3d of atom 47", "is": "the nearest metal to an H on metal", "neighbours": "O at 2.13, 2.16, 2.16, 2.21 and 2.22 Å; H at 1.89 Å; nearest metal In at 3.01 Å", "from_the_defect_Å": 1.89, "in_the_perfect_film": "O at 2.06, 2.08, 2.08, 2.17 and 2.22 Å; nearest metal In at 3.00 Å", "moved_from_there_Å": 0.18, "initial-state_shift_in_r²SCAN_eV": -0.22, "of_which_the_change_from_the_perfect_film_eV": -0.35, "shift_with_the_hole_eV": {"r²SCAN": -0.25, "LAK": -0.3, "HSE06": -0.27}}], "other_atoms_within_4_Å": {"columns": "the atom (and its neighbours), its distance from the defect in Å, its initial-state shift in r²SCAN, and the change in that from the perfect film, in eV", "rows": ["In 46 (4 O and 1 H, was 5 O) 2.13 0.24 0.12", "O 88 (In4) 2.49 0.18 -0.43", "O 128 (In4) 2.55 -0.33 -0.21", "O 106 (In3, was In4) 2.57 -0.10 -0.63", "In 30 (6 O) 2.58 -0.39 -0.16", "In 6 (5 O) 2.60 0.22 0.09", "O 138 (In3) 2.81 -0.14 -0.03", "O 83 (In3) 2.87 -0.39 -0.08", "O 175 (In4) 2.93 -0.22 -0.14", "O 151 (In3) 2.96 -0.07 -0.18", "In 69 (6 O) 3.08 -0.29 -0.45", "In 49 (6 O, was 5 O) 3.13 -0.02 -0.27", "In 15 (6 O) 3.24 -0.09 -0.13", "O 99 (In4) 3.25 0.16 -0.12", "O 93 (In4) 3.32 -0.01 -0.06", "O 114 (In3) 3.49 -0.06 0.04", "O 117 (In4) 3.52 0.13 -0.10", "O 126 (In3) 3.61 -0.46 -0.15", "In 19 (6 O) 3.62 -0.22 -0.11", "O 78 (In3) 3.83 -0.35 -0.16", "O 155 (In3, was In4) 3.94 0.15 -0.33"]}, "initial-state_shifts_in_r²SCAN_of_the_cell's_107_O_other_than_a_hydroxyl's": {"mean_change_from_the_perfect_film_of_the_14_within_4_Å_eV": -0.18, "greatest_eV": {"here": 0.77, "at_the_same_sites_in_the_perfect_film": 0.77}, "number_over_+0.8_eV": {"here": 0, "at_the_same_sites_in_the_perfect_film": 0}}, "mean_seconds_for_one_hole_on_16_vCPUs,_with_the_last_two_starting_from_r²SCAN's_orbitals": {"the start in PBEsol": 286, "r²SCAN": 396, "LAK": 621, "HSE06": 2668}, "run_times": ["r²SCAN ground state, with core levels and field gradients, in VASP, 2 runs (180 to 182 atoms): 461 to 647 s each on 16 vCPUs (AMD EPYC, Intel Xeon).", "single points with a core hole in r²SCAN, then LAK, then HSE06, in VASP, 2 runs (182 atoms): 2,710 to 5,237 s each on 16 vCPUs (AMD EPYC).", "LAK ground state, with core levels and field gradients, in VASP (182 atoms): 978 s on 16 vCPUs (AMD EPYC).", "HSE06 ground state, with core levels and field gradients, in VASP (182 atoms): 3,175 s on 16 vCPUs (AMD EPYC)."]}